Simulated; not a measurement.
{"material": "a (110) superlattice of rutile TiO₂ and ZrO₂, with 1 and 1 planes of cations in turn, stress-free", "wanted": "its permittivity, soft modes and gap, as a capacitor's dielectric", "series": ["a (110) superlattice of rutile TiO₂ and another oxide, with 1 and 1 planes of cations in turn, stress-free: that oxide changes", "a (hkl) superlattice of rutile TiO₂ and ZrO₂, with 1 and 1 planes of cations in turn, stress-free: the layers' plane changes", "a (110) superlattice of rutile TiO₂ and ZrO₂, stress-free: the number of planes of each changes"], "method": "Plane-wave PAW DFT in VASP 6.6.1 (a patched build, r10), at 0 K and without spin, in a neutral periodic cell, Ti₄Zr₄O₁₆. It has a cutoff of 600 eV, mostly the GW potentials, a correction for Pulay stress, and 12 k-points, moved a quarter of a step off Γ. The learned potential PET-MAD searched for distortions from 34 shaken starts, and PBEsol relaxed its lowest 3 minima and went on from the lowest. Each functional relaxed the atoms and the lattice itself, and went on downhill wherever a vibration at Γ was unstable, alone or with a strain, whose stiffness was taken from the learned potential. So only distortions with this cell's period were tried. Force constants are by central differences: along all 69 directions in PBEsol, and along the soft and polar ones (15 in r²SCAN+rVV10 and 20 in the LDA) in the others, with PBEsol's between the rest. Optical permittivities and Born charges are by perturbation theory, which VASP doesn't have for meta-GGAs. So each permittivity that is labelled r²SCAN+rVV10 has that functional's structure and forces, but PBEsol's optical part and Born charges on that structure. For fields of 1 MV/cm, the atoms are relaxed at fixed strain under the field's forces on their zero-field Born charges, with the symmetry that the field leaves. Gaps are on a finer mesh through Γ. A hybrid's is for the r²SCAN+rVV10 structure, as PBEsol's gap there plus the hybrid's change from it on a coarse mesh. The dielectric-dependent hybrid is PBE0 with its share of exact exchange set to 1 over PBEsol's mean optical permittivity there.", "definitions": "Permittivities are relative and at fixed strain, for one domain with classical ions at 0 K, and have no part from moving walls, hopping defects or carriers. a, b and c are the conventional axes of the ideal rutile structure, as this cell deforms them. Where it shears them, values along a, b and c are along the three perpendicular directions that lie nearest to them. A mean is a third of the trace. A numerical range is for every force constant being 0.1 eV/Å² stiffer or softer, and a permittivity is given as over a value where a direction that carries a dipole is too flat to resolve. The permittivity between two fields is the change in electric displacement over the change in field, each applied to the relaxed cell. An axis's soft mode is the lowest transverse vibration that gives at least a tenth of the ions' permittivity along it, or else the one that gives most. Where several give about a tenth, a slight change in the forces can change which that is. A negative frequency is an imaginary one. A polar distortion is one that allows a polarisation which the ions on their ideal sites wouldn't, and may be only a dopant's off-centring. Shifts are from the nearest ideal sites, less the anions' mean shift. Their polarisation has no part from the electrons, and includes that of the atoms that move around a dopant or vacancy, which isn't ferroelectricity. Space groups hold within 0.012 Å, and coordinations are Hoppe's effective ones. A cell's framework is the bonds of the cations on Ti's sites, up to 1.3 times each one's mean length. The cell counts as its phase while it keeps most of the ideal framework's bonds, gains few others, and keeps roughly its shape, so it may be tilted, distorted, or rebuilt around a dopant.", "known_errors": ["Against measurements, where the first method is judged by marks that were set beforehand. In these checks alone, a cell with any polar distortion counts as having a 1/ε of 0, since none of the measured crystals is ferroelectric.", "1/ε of rutile, anatase, SnO₂ and GeO₂ at room temperature, in r²SCAN+rVV10, PBEsol and the LDA: 7 values are off by a mean 27%, 31% and 21%, or with signs −23%, −31% and −19% (mark 20%). That misses.", "1/ε of rutile, titanates and BaZrO₃ under 50 K, in r²SCAN+rVV10, PBEsol and the LDA: 6 values are off by a mean 32%, 49% and 31%, or with signs −27%, −49% and −2.7% (mark 20%). That misses.", "1/ε between undoped oxides or their axes, in r²SCAN+rVV10, PBEsol and the LDA: 20 changes are off by 23%, 24% and 26% of their mean size (mark 50%); the sign is right in 20, 20 and 20 of 20 (mark 80%). That passes. Scored again afterwards, with each polar cell's own permittivity: 20 changes are off by 24%, 26% and 26% of their mean size; the sign is right in 20, 19 and 20 of 20.", "SrTiO₃'s permittivity between ±1 MV/cm at room temperature, from a fit that is probably extrapolated, and which of two directions in rutile a field lowers more, in r²SCAN+rVV10, PBEsol and the LDA: 1 value is off by 39%, 54% and 17%, or with signs 39%, 54% and 17% (mark 30%); the sign is right in 1, 1 and 1 of 1 (mark 100%). That misses.", "Undoped oxides' soft modes at room temperature, in r²SCAN+rVV10, PBEsol and the LDA: 11 values are off by a mean 17%, 27% and 15%, or with signs −14%, −27% and −9% (mark 15%). That misses.", "Undoped oxides' lattice constants at room temperature, in r²SCAN+rVV10, PBEsol and the LDA: 12 values are off by a mean 0.2%, 0.3% and 1.2%, or with signs −0.2%, −0.3% and −1.2% (mark 0.5%). That passes.", "Undoped oxides' optical permittivity, which for the first method is PBEsol's on its structure, in r²SCAN+rVV10, PBEsol and the LDA: 7 values are off by a mean 15%, 16% and 15%, or with signs 15%, 16% and 15% (mark 10%). That misses.", "Undoped oxides' gaps, mostly optical ones, in HSE06, the dielectric-dependent hybrid, r²SCAN+rVV10, PBEsol and the LDA: 18 values are off by a mean 8%, 6%, 29%, 42% and 40%, or with signs −2.6%, 3.0%, −29%, −42% and −40% (mark 10%); 11 changes are off by 38%, 20%, 38%, 48% and 43% of their mean size (mark 50%); the sign is right in 10, 11, 10, 9 and 10 of 11 (mark 80%). That passes.", "No superlattice has a check against measurements.", "Undoped rutile TiO₂ is much too soft here. Its permittivity in r²SCAN+rVV10 is about 270 along a and 440 along c, against a measured 90 and 167 at room temperature, and 115 and 251 at 4 K (Samara and Peercy). So it probably turns polar too readily with strain or dopants. In PBEsol even the stress-free crystal distorts, by its vibration at (½, ½, ¼), which the real one doesn't.", "A ferroelectric cell's permittivity is that of one frozen domain. So a dopant or strain that makes it more polar can lower it here, and yet raise it at room temperature, by bringing the Curie point nearer. No such permittivity has a check against measurements.", "A finer k-mesh moved a soft mode's force constant by up to 0.1 eV/Å² in rutile, anatase and SrTiO₃, which is about 3% of a permittivity of 100, and 30% of one of 1,000. Equivalent axes can differ by as much. Four cases were repeated whole on finer meshes, which moved their gaps by under 1%.", "In the first 63 repeats in Quantum ESPRESSO, with other potentials, PBEsol's 1/ε differed by a median 3%. Soft crystals differed more: KTaO₃'s permittivity was about 330 here and 2,500 there, and BaO's 109 and 75.", "The learned potential slightly favours polar forms. Of the first 135 cells that were searched again from another seed, two ended lower, by 1 and 4 meV per formula unit. "], "doubts": ["Some of these results are doubtful; see the notes after them."], "static_permittivity_normal_to_the_layers": {"r²SCAN+rVV10": 52.1, "PBEsol": 54.0}, "static_permittivity_along_a_b_c": {"r²SCAN+rVV10": [42.1, 42.1, 98.3], "PBEsol": [43.2, 43.2, 98.7]}, "mean_static_permittivity": {"r²SCAN+rVV10": 60.9, "PBEsol": 61.7}, "principal_static_permittivities": {"r²SCAN+rVV10": [32.1, 52.1, 98.4], "PBEsol": [32.4, 54.0, 98.7]}, "optical_permittivity_along_a_b_c": {"PBEsol on the r²SCAN+rVV10 structure": [5.6, 5.6, 6.41], "PBEsol": [5.56, 5.56, 6.36]}, "normal to the layers": {"static_permittivity's_numerical_range": {"r²SCAN+rVV10": [50.9, 53.4], "PBEsol": [52.7, 55.5]}, "permittivity_between_fields_of_±1_MV_per_cm": {"r²SCAN+rVV10": 51.7, "PBEsol": 53.7}, "polarisation_gained_in_each_field_uC_per_cm2": {"r²SCAN+rVV10": [4.49, 4.49], "PBEsol": [4.66, 4.66]}, "energy_stored_in_each_field_J_per_cm3": {"r²SCAN+rVV10": [2.23, 2.23], "PBEsol": [2.32, 2.32]}}, "soft_mode_along_a_b_c_per_cm": {"r²SCAN+rVV10": [177, 177, 38], "PBEsol": [170, 170, 68]}, "its_share_of_the_ions'_permittivity": {"r²SCAN+rVV10": [0.46, 0.46, 0.11], "PBEsol": [0.45, 0.45, 0.35]}, "the_cell's_lowest_and_highest_optical_vibration_per_cm": {"PBEsol": [51, 800]}, "gap_eV": {"r²SCAN+rVV10": 2.76, "PBEsol": 2.39, "HSE06": 3.97, "dielectric-dependent hybrid": 3.95}, "dielectric-dependent_hybrid's_share_of_exact_exchange": 0.17, "space_group": {"r²SCAN+rVV10": "Pc, with a polar distortion", "PBEsol": "Pc, with a polar distortion", "LDA": "Pc, with a polar distortion"}, "a_b_c_A": {"r²SCAN+rVV10": [4.752, 4.752, 3.133], "PBEsol": [4.755, 4.755, 3.125]}, "angles_deg": {"r²SCAN+rVV10": [90.5, 89.5, 91.3], "PBEsol": [90.6, 89.4, 91.4]}, "volume_per_formula_unit_A3": {"r²SCAN+rVV10": 35.37, "PBEsol": 35.32}, "mean_polar_shift_of_Ti_along_a_b_c_A": {"r²SCAN+rVV10": [0.135, -0.135, 0.067], "PBEsol": [0.134, -0.134, 0.072]}, "polarisation_of_the_ions'_shifts_by_formal_charges_uC_per_cm2": {"r²SCAN+rVV10": 18.5, "PBEsol": 19.1}, "what_explains_them_in_r²SCAN+rVV10": {"by_element": {"Ti": {"mean_bond_A": 1.94, "shortest_bond_A": 1.801, "coordination": 4.9, "largest_shift_A": 0.26, "mean_PBEsol_born_charge_along_a_b_c_e": [5.18, 5.18, 6.56]}, "Zr": {"mean_bond_A": 2.075, "shortest_bond_A": 2.054, "coordination": 6.0, "largest_shift_A": 0.03, "mean_PBEsol_born_charge_along_a_b_c_e": [5.89, 5.89, 6.37]}, "O": {"largest_shift_A": 0.09, "mean_PBEsol_born_charge_along_a_b_c_e": [-2.77, -2.77, -3.23]}}, "framework's_bonds": {"ideal": 48, "lost": 0, "new": 0}, "valence_edge": {"over_the_mean_potential_at_the_oxygen_cores_eV": 122.45, "elements'_shares": {"O": 0.99}}, "conduction_edge": {"over_the_mean_potential_at_the_oxygen_cores_eV": 125.21, "elements'_shares": {"Ti": 0.88, "O": 0.06, "Zr": 0.06}}}, "changes": {"from": "rutile TiO₂, stress-free", "1000 over the mean static permittivity": {"r²SCAN+rVV10": 13.3, "PBEsol": 14.1, "methods_agree_on_the_sign": "yes"}, "the gap, in eV": {"r²SCAN+rVV10": 0.55, "PBEsol": 0.52, "HSE06": 0.57, "dielectric-dependent hybrid": 0.95, "methods_agree_on_the_sign": "yes"}}, "r²SCAN+rVV10_structure": {"cell_A": [[0.027, -0.027, 6.267], [4.696, 4.696, 0.0], [-4.808, 4.808, -0.042]], "fractional_positions": {"Ti": "0.2354 0.9955 0.4714; 0.7354 0.0045 0.4714; 0.0312 0.0000 0.9818; 0.5312 0.0000 0.9818", "Zr": "0.2523 0.4979 0.0050; 0.7523 0.5021 0.0050; 0.9986 0.4986 0.5053; 0.4986 0.5014 0.5053", "O": "0.9939 0.1833 0.5002; 0.2543 0.0013 0.8174; 0.2349 0.0008 0.2028; 0.4994 0.1849 0.4999; 0.7543 0.9987 0.8174; 0.7349 0.9992 0.2028; 0.2505 0.4982 0.7014; 0.7505 0.5018 0.7014; 0.9998 0.2925 0.0034; 0.0029 0.7075 0.0035; 0.2467 0.4982 0.3079; 0.5029 0.2925 0.0035; 0.4998 0.7075 0.0034; 0.7467 0.5018 0.3079; 0.9994 0.8151 0.4999; 0.4939 0.8167 0.5002"}}, "notes_on_the_results": {"doubts": ["In r²SCAN+rVV10, PBEsol and the LDA the cell is polar, so its permittivity may be a frozen ferroelectric's, and far from that at room temperature."]}, "run_times": ["a search with the learned potential PET-MAD (24 atoms): 84 s on 16 vCPUs (AMD EPYC).", "PBEsol relaxation in VASP, 5 runs (24 atoms): 236 to 1,225 s each on 16 vCPUs (AMD EPYC, Intel Xeon).", "PBEsol forces on displaced atoms in VASP, 5 runs (24 atoms): 1,063 to 1,384 s each on 16 vCPUs (AMD EPYC).", "r²SCAN+rVV10 relaxation in VASP, 2 runs (24 atoms): 1,182 to 1,371 s each on 16 vCPUs (AMD EPYC).", "PBEsol permittivity and Born charges by perturbation theory in VASP, 2 runs (24 atoms): 760 to 1,292 s each on 16 vCPUs (AMD EPYC, Intel Xeon).", "r²SCAN+rVV10 forces on displaced atoms in VASP, 5 runs (24 atoms): 617 to 1,237 s each on 16 vCPUs (AMD EPYC).", "r²SCAN+rVV10 relaxation under constant forces in VASP (24 atoms): 844 s on 16 vCPUs (Intel Xeon).", "r²SCAN+rVV10 levels on a fine mesh in VASP (24 atoms): 504 s on 16 vCPUs (AMD EPYC).", "PBEsol relaxation under constant forces in VASP (24 atoms): 149 s on 16 vCPUs (Intel Xeon).", "PBEsol levels on a fine mesh in VASP, 2 runs (24 atoms): 186 to 299 s each on 16 vCPUs (AMD EPYC, Intel Xeon).", "LDA relaxation in VASP (24 atoms): 478 s on 16 vCPUs (AMD EPYC).", "LDA forces on displaced atoms in VASP, 3 runs (24 atoms): 390 to 785 s each on 16 vCPUs (AMD EPYC, Intel Xeon).", "LDA permittivity and Born charges by perturbation theory in VASP (24 atoms): 731 s on 16 vCPUs (AMD EPYC).", "LDA relaxation under constant forces in VASP (24 atoms): 231 s on 16 vCPUs (AMD EPYC).", "LDA levels on a fine mesh in VASP (24 atoms): 327 s on 16 vCPUs (AMD EPYC).", "HSE06 single point in VASP (24 atoms): 602 s on 32 vCPUs (AMD EPYC).", "dielectric-dependent hybrid single point in VASP (24 atoms): 600 s on 32 vCPUs (AMD EPYC)."]}